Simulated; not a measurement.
{"formula": "NbSe3", "space_group": "P2_1/m", "property": "relaxed structure and ground state", "method": {"name": "rVV10", "program": "VASP 6.6.1", "in_general": "The crystal is relaxed with density functional theory in VASP, a plane-wave PAW code, using rVV10, a nonlocal van der Waals functional, with spin. DFT starts from a learned potential's guess (PET-MAD or PET-OMat) where that lies near the starting structure, and from the starting structure too where the guess goes far. A few collinear magnetic orders are tried wherever a moment survives, and the relaxation keeps the starting symmetry unless such an order lowers it. All this is at 0 K, for perfectly ordered crystals, without zero-point energy, spin–orbit coupling or a Hubbard U. VASP gives the energies, forces and stresses, and our own optimiser moves the atoms and the cell, with the stress corrected for the finite cutoff."}, "structure": {"cell": {"a": 10.213, "b": 3.545, "c": 15.812, "beta": 107.67}, "sites": [["Nb", "2e", 0.0361, 0.25, 0.3818], ["Nb", "2e", 0.3323, 0.25, 0.0396], ["Nb", "2e", 0.3898, 0.25, 0.7057], ["Se", "2e", 0.1234, 0.25, 0.5669], ["Se", "2e", 0.4041, 0.25, 0.2254], ["Se", "2e", 0.4628, 0.25, 0.9061], ["Se", "2e", 0.5776, 0.25, 0.4134], ["Se", "2e", 0.7535, 0.25, 0.5866], ["Se", "2e", 0.7781, 0.25, 0.2518], ["Se", "2e", 0.8284, 0.25, 0.075], ["Se", "2e", 0.841, 0.25, 0.9232], ["Se", "2e", 0.934, 0.25, 0.7385]], "relaxed_in": "rVV10", "starting_structure": "a measured one from the Crystallography Open Database", "before_relaxation": {"space_group": "P2_1/m", "cell": {"a": 10.009, "b": 3.48, "c": 15.497, "beta": 108.04}, "sites": [["Nb", "2e", 0.0347, 0.25, 0.3815], ["Nb", "2e", 0.3329, 0.25, 0.0387], ["Nb", "2e", 0.3897, 0.25, 0.7059], ["Se", "2e", 0.1244, 0.25, 0.5665], ["Se", "2e", 0.4029, 0.25, 0.2241], ["Se", "2e", 0.4613, 0.25, 0.9054], ["Se", "2e", 0.5775, 0.25, 0.4131], ["Se", "2e", 0.7533, 0.25, 0.5877], ["Se", "2e", 0.7785, 0.25, 0.2512], ["Se", "2e", 0.8312, 0.25, 0.0755], ["Se", "2e", 0.842, 0.25, 0.9246], ["Se", "2e", 0.9355, 0.25, 0.739]]}}, "values": {"volume_Å3_per_atom": 22.73, "density_g_per_cm3": 6.02, "formation_energy_eV_per_atom": -0.627, "band_gap_eV": 0.0, "magnetic_order": "none"}, "measured": ["Measured at 145 K: a = 10.009 Å, b = 3.480 Å, c = 15.497 Å and β = 108.04° (Hodeau et al., Journal of Physics C Solid State Physics, 1978; COD 1009037). The relaxed volume is 6.3% larger. In the measured cell, the relaxed fractional coordinates put every atom within 0.03 Å of its measured place."], "notes_on_the_results": {"notes": ["Relaxed NbSe₃: space group P2_1/m, 24 atoms in the primitive cell, 22.73 Å³ per atom, 6.02 g/cm³", "Neighbours: Nb1 and Nb2 have 8 Se at 2.68 to 2.82 Å. Nb3 has 8 Se at 2.68 to 3.03 Å. Se1 and Se3 have 4 Nb at 2.68 to 3.03 Å. Se2 and Se6 have 3 Nb at 2.69 to 2.81 Å and 1 Se at 2.96 to 2.99 Å. Se4 and Se5 have 2 Nb at 2.68 to 2.71 Å and 2 Se at 2.55 to 2.96 Å. Se7 has 2 Se at 2.44 and 2.99 Å and 2 Nb at 2.70 Å. Se8 and Se9 have 1 Se at 2.44 to 2.55 Å and 2 Nb at 2.68 to 2.69 Å. The shortest Nb–Nb distance is 3.54 Å.", "The strongest bonds, judged by their lengths, form layers, and the shortest contact between those is Se–Se at 3.33 Å.", "DFT ends in this structure both from the starting structure and from a learned potential's guess.", "Formation energy: −0.627 eV per atom, from bcc Nb (space group Im-3m) and trigonal Se (space group P3_121).", "Magnetism: no moments. No lower state came from starting with parallel spins.", "Band gap (rVV10): none, so it is a metal. The density of states at the Fermi level, averaged over about 0.1 eV, is 0.19 per eV per atom."]}, "run_times": {"this_calculation": ["The learned potential PET-MAD, first guess at the structure, which DFT may not use (24 atoms): 16 s on 4 vCPUs (AMD EPYC).", "VASP, rVV10 single point, 4 runs (24 atoms, light settings): from 1.8 min (48 k-points) to 3.7 min (12 k-points, spin-polarised) on 32 vCPUs, summing to 11 min.", "The learned potential PET-OMat, finite-difference Hessian to precondition DFT's relaxation, 3 runs (24 atoms): 13 to 18 s each on 4 vCPUs (AMD EPYC), summing to 44 s.", "VASP, rVV10 relaxation, 3 runs (24 atoms): from 5.7 min (18 k-points, 4 steps) to 27 min (36 k-points, 8 steps) on 32 vCPUs, summing to 56 min.", "VASP, rVV10 single point with band energies (24 atoms, 84 k-points, bands at 98 k-points): 8.6 min on 32 vCPUs (AMD EPYC).", "Together these used 40 vCPU-hours."]}}